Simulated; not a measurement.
{"formula": "NaBaTaSe4", "space_group": "P2_1/m", "property": "electric field gradients and quadrupole couplings", "method": {"name": "r²SCAN+rVV10", "program": "dft", "known_error": "In our tests on 74 crystals, 83 quadrupole couplings of various elements lay typically 10% from the measured ones, and within 25% four times in five, though small ones can be far off."}, "notes": ["The gradients are for atoms at rest. Vzz is the tensor's principal value of largest size. A coupling is the size of eQVzz/h, for the isotope's tabulated quadrupole moment Q (Stone, IAEA, INDC(NDS)-0833, 2021). A site's number counts its element's sites in the structure's order.", "Spin–orbit coupling is left out, which can move the gradients at and beside Ta. In our tests it moved some heavy elements' by next to nothing, and Bi's in Bi₂Se₃ by over half.", "The remaining notes are on the crystal's structure and ground state.", "The gap in r²SCAN+rVV10 is typically 20 to 30% too narrow, by our tests."], "caution": "Some of these results are doubtful; see the notes after them.", "values": {"sites": {"Na": {"Vzz_1e21_V_per_m2": 0.41, "asymmetry": 0.1, "Vzz_axis": "along b", "isotope": "23Na", "quadrupole_coupling_size_MHz": 1.02, "highest_NQR_line_MHz": 0.513}, "Ba": {"Vzz_1e21_V_per_m2": -5.08, "asymmetry": 0.37, "isotope": "137Ba", "quadrupole_coupling_size_MHz": 29.0, "highest_NQR_line_MHz": 14.8}, "Ta": {"Vzz_1e21_V_per_m2": -9.04, "asymmetry": 0.95, "isotope": "181Ta", "quadrupole_coupling_size_MHz": 693, "highest_NQR_line_MHz": 134}, "Se1": {"Vzz_1e21_V_per_m2": 2.26, "asymmetry": 0.4}, "Se2": {"Vzz_1e21_V_per_m2": -2.0, "asymmetry": 0.59}, "Se3": {"Vzz_1e21_V_per_m2": -2.24, "asymmetry": 0.63}}}, "structure": {"cell": {"a": 7.032, "b": 7.141, "c": 8.781, "beta": 107.7}, "sites": [["Na", "2e", 0.2322, 0.25, 0.0523], ["Ba", "2e", 0.2584, 0.25, 0.5651], ["Ta", "2e", 0.7776, 0.25, 0.1857], ["Se", "2e", 0.5866, 0.25, 0.3714], ["Se", "2e", 0.5855, 0.25, 0.9132], ["Se", "4f", -0.004, 0.0091, 0.7562]], "relaxed_in": "r²SCAN+rVV10", "starting_structure": "a calculated one from the Alexandria database"}, "ground_state": {"method": "r²SCAN+rVV10", "program": "dft", "energy_above_hull_meV_per_atom": 14, "magnetic_order": "none"}, "notes_on_the_results": {"notes": ["Where the asymmetry is near 1, Vzz's sign and axis say little."]}, "run_times": {"this_property": ["r²SCAN+rVV10 single point with electric field gradients (14 atoms, 96 k-points): 12 s on 16 vCPUs (AMD EPYC)."]}}